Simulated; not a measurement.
{"formula": "AgRuVO6", "space_group": "C2/c", "property": "refractive index and optical absorption", "method": {"name": "r²SCAN by independent particles, moved to HSE06's gap, without excitons, local fields, phonons or spin–orbit coupling", "program": "dft", "known_error": "We have no test on magnets, and in our tests on 54 other crystals with direct gaps over 1.2 eV, it missed the refractive index measured below the gap by 3% on average."}, "notes": ["The onsets share the error of HSE06's gap. In our one test on a magnet of a 4d or 5d metal HSE06's gap was about 2 eV wider than the measured one, and in 44 magnetic insulators of 3d metals it missed by 0.7 eV on average.", "The remaining notes are on the crystal's structure and ground state.", "r²SCAN can choose the wrong magnetic order, or give one to a crystal that really has none."], "caution": "Some of these results are doubtful; see the notes after them.", "structure": {"cell": {"a": 4.97, "b": 8.825, "c": 9.364, "beta": 91.01}, "sites": [["Ag", "4a", 0, 0, 0], ["Ru", "4e", 0, 0.3541, 0.25], ["V", "4e", 0, 0.684, 0.25], ["O", "8f", 0.1407, 0.4776, 0.8596], ["O", "8f", 0.1828, 0.17, 0.8645], ["O", "8f", 0.1987, 0.2073, 0.3591]], "relaxed_in": "r²SCAN", "starting_structure": "a calculated one from the Alexandria database"}, "values": {"refractive_index_at_long_wavelengths": 3.81, "electronic_permittivity": 14.5, "refractive_index_at_589_nm": 3.5, "refractive_index_at_589_nm_by_polarisation": {"at 32° from a": 3.02, "at 31° from c": 3.21, "along b": 4.42}, "birefringence_at_long_wavelengths": 0.451, "birefringence_at_589_nm": 1.397, "abbe_number": null, "onset_of_direct_absorption_at_1_per_μm_eV": 1.24, "onset_above_band_gap_eV": 0.2, "onset_of_direct_absorption_at_10_per_μm_eV": 1.29, "direct_absorption_at_589_nm_per_μm": 37, "efficiency_of_an_ideal_solar_cell_0.5_μm_thick_by_direct_absorption_percent": 26.2}, "ground_state": {"method": "r²SCAN", "program": "dft", "energy_above_hull_meV_per_atom": 66, "magnetic_order": "antiferromagnetic", "kind_of_order_is_decided_in_this_method": false}, "notes_on_the_results": {"notes": ["Every transition is moved up by 1.05 eV, which makes the least direct gap 1.24 eV, as in HSE06. The band gap in HSE06 is 1.04 eV, and without phonons nothing is absorbed between the two.", "The transition across r²SCAN's least direct gap is weak: its Kane energy 2|p|²/m is 0.24 eV, as a mean over polarisations. No transition at that point up to 3.0 eV higher has a mean Kane energy of 1 eV. But absorption is strong just above that gap, so the transition across the least direct gap doesn't describe the edge.", "Some polarisation reaches 1 per μm at 1.24 eV, and at 1.32 eV all of them do, a spread of 0.08 eV. The first polarisation lies nearly perpendicular to the ab plane and the last along a, 89° apart.", "Up to 8 eV, the mean ε₂, smoothed by 0.1 eV, has peaks of 17 at 1.5 eV, 15 at 2.3 eV and 10 at 3.4 eV.", "Light of 589 nm lies above the direct gap, so the index there is the real part of a complex one, which we haven't tested and which can change fast with the wavelength. The mean index doesn't rise from 656 nm to 486, where it is 3.60 and 2.72, so it has no Abbe number.", "Sunlight (AM1.5G) offers 45.9 mA/cm² above the band gap of 1.04 eV, of which a film 500 nm thick on a mirror, with no reflection at its front, absorbs 37.9 by direct transitions. With only the radiative loss of a perfect absorber with that gap, a film's efficiency would be 26.2%. That is as uncertain as the absorption near the edge.", "The shift exceeds the gap that it corrects, so the strength of the absorption near the edge is uncertain. Where that absorption is strong, the index is uncertain too, even at long wavelengths. In a magnet one shift for all transitions is crude, and those within an ion's own shell, which colour many such crystals, are missing.", "HSE06 can hold up moments and open a false gap in a compound of a 4d or 5d metal that is really a metal, as many ruthenates and molybdates are.", "The remaining notes are on the crystal's structure and ground state.", "The crystal's relaxation began in space group P-31c with 18 atoms in the primitive cell, and didn't keep that symmetry.", "The magnetic order is undecided, since the states that were compared may fill their orbitals differently.", "Against the structure on which the magnetic orders were first compared, the lowest one's relaxation strains the crystal by up to 1.6% and shifts atoms by up to 0.20 Å.", "Without a U, the gap in r²SCAN of a compound with moments on an open d shell can be several times too narrow.", "The ground state leaves out spin–orbit coupling, which is strong on Ru, and can change or remove the moments, and with them the order and any gap."]}, "run_times": {"this_property": ["HSE06 single point with band energies (36 atoms, 20 k-points, bands at 11 k-points, spin-polarised): 1.9 min on 16 vCPUs (AMD EPYC).", "r²SCAN single point with independent-particle optics (36 atoms, 300 k-points, 303 bands, k·p interpolation between the k-points, spin-polarised): 6.0 min on 16 vCPUs (AMD EPYC).", "r²SCAN single point with independent-particle optics (36 atoms, 300 k-points, 1 k-point for the optics, 81 empty bands, spin-polarised): 5.6 min on 16 vCPUs (AMD EPYC).", "Together these used 3.6 vCPU-hours."]}}